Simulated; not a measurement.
{"formula": "BaMgPtGe2", "space_group": "I-4m2", "property": "optical response and colour of a metal", "method": {"name": "r²SCAN", "program": "dft", "known_error": "In our tests on 21 metals, its reflectance near 633 nm missed the measured one by 4 percentage points in the median, but by 19 to 28 in copper, TiN and AuAl₂, and in an earlier test by 38 in VN."}, "notes": ["The spectrum is that of independent particles, without local fields or spin–orbit coupling. The free electrons' damping isn't calculated, but taken as 0.1 eV. The transitions between bands are smeared by 0.1 eV, and their lifetimes, which would smooth peaks and dips, are left out.", "A reflectance is a flat surface's at normal incidence, and the colour is that of its mirror reflection in daylight. They and ε are means over polarisations. The film is free-standing and has that mean ε, and the sunlight is AM1.5G. The sphere is far smaller than the wavelength, and a value for a range is a mean over photon energy.", "The lowest plasmon is taken as the first energy at which ε₁ rises through zero with an ε₂ under 2, or under 5 if that zero is sharp. The strongest peak of energy loss can lie far higher. Over 8 eV ε₁ often grazes zero, so the plasmon can be many eV wide, and another zero could have counted. Its energy hasn't been tested against measurement."], "structure": {"cell": {"a": 4.437, "c": 11.26}, "sites": [["Ba", "2a", 0, 0, 0], ["Mg", "2c", 0, 0.5, 0.25], ["Pt", "2d", 0, 0.5, 0.75], ["Ge", "4e", 0, 0, 0.3776]], "relaxed_in": "r²SCAN", "starting_structure": "a calculated one from the Alexandria database"}, "values": {"unscreened_plasma_energy_of_free_electrons_eV": 4.13, "least_unscreened_plasma_energy_over_polarisations_eV": 3.83, "polarisation_of_plasmon_and_onset": "across c", "lowest_plasmon_eV": 12.48, "interband_onset_eV": null, "reflectance_percent": {"450 nm": 46, "550 nm": 49, "633 nm": 44, "650 nm": 44}, "permittivity_at_633_nm": {"ε1": 4.9, "ε2": 16}, "interband_ε2": {"0.5 eV": 43, "0.75 eV": 25, "1 eV": 14, "1.25 eV": 9.2, "1.5 eV": 7.8, "2 eV": 16, "3 eV": 8.6, "5 eV": 8.8}, "colour_CIELAB": {"L*": 75, "a*": -4, "b*": 1, "C*": 4}, "sunlight_absorbed_by_an_opaque_piece_percent": 50, "daylight_through_a_10_nm_film_percent": 28, "width_of_hyperbolic_range_eV": 0.0, "absorption_of_a_small_sphere_in_water_um2_per_um3": {"400 to 700 nm": 18, "700 to 1350 nm": 9.9}, "mean_interband_ε2_from_800_to_2500_nm": 18}, "ground_state": {"method": "r²SCAN", "program": "dft", "energy_above_hull_meV_per_atom": 87, "magnetic_order": "none"}, "notes_on_the_results": {"notes": ["The free electrons' plasma energy is 4.13 eV (4.3 across c and 3.8 along c). The plasmon is given for light polarised across c, where the crystal conducts best. That polarisation's ε₁ first rises through zero at 1.43 eV, but with an ε₂ of 7.3 that is too damped to count as a plasmon. The lowest zero that is sharp, or has little loss, is the plasmon at 12.48 eV.", "Up to 8 eV, the mean ε₂ of the transitions between bands has local peaks of 16 at 2.2 eV and 10 at 4.5 eV. For light polarised across c, the ε₂ of the transitions between bands is already over 1 at 0.3 eV, the lowest energy that is looked at, so no onset is given. A clear window, in which it stays under 1 just above the plasmon, is looked for only where the plasmon lies under 5 eV.", "At 633 nm, by axis, ε is 6.9 + 11i across c and 0.98 + 25i along c. Depending on the polarisation, it reflects 38% across c and 57% along c, a contrast of 19 points.", "Between 0.5 and 5 eV, a small sphere of it in water absorbs with its most prominent peak at 1.36 eV, where its cross-section for each volume is 16 μm² per μm³ and ε is −2.2 + 7.8i for the polarisation that absorbs most. By 5 eV that cross-section has risen further, to 55. The sphere's plasmon needs ε₁ near −3.5 and a small ε₂.", "From 2.00 eV to 2.91 eV, ε₁ is negative for one polarisation and positive for another, and that is the widest of several such stretches. But to count as hyperbolic it has to be larger in size than ε₂ in both, and no such range is 0.05 eV wide. Within that stretch it comes nearest at 2.32 eV, where ε is 3.2 + 15i across c and −3.6 + 18i along c."]}, "run_times": {"this_property": ["r²SCAN single point with independent-particle optics (5 atoms, 512 k-points, 76 bands, k·p interpolation between the k-points): 75 s on 4 vCPUs (Intel Xeon)."]}}